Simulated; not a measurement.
{"formula": "Ti4CSb2", "space_group": "Pbam", "property": "relaxed structure and formation energy", "method": {"name": "r²SCAN", "program": "dft", "known_error": "On compounds other than oxides and halides in our tests, it missed measured formation enthalpies by 0.06 eV per atom and volumes by 1.6% on average. Its competing phases and elements may have used any of our builds. Put on one zero, their energies agreed within 0.13 meV per atom in nine of ten, but about one magnetic run in fifty ended in another state."}, "notes": ["A learned potential took the relaxation's first steps, and DFT finished it. No distortion of lower symmetry was looked for, except any that an order of spins or orbitals brings, so the crystal may be unstable against one.", "The values with spin–orbit coupling rest on a further run, with no atom moved. All the others leave it out.", "The hull is built from a list of measured and predicted phases of these elements, in the same method. Most of those were relaxed by a learned potential and then loosely by DFT, which in a few left the potential's cell as it was.", "In our tests the cohesive energies of 22 transition metals missed by 0.4 eV per atom on average, and a compound carries its elements' errors in proportion.", "The states at the Fermi level are averaged over about 0.1 eV.", "A label such as Ti1 counts that element's sites, in the structure's order.", "The formation energy is relative to ω-Ti (lower in r²SCAN than its usual form), graphite and rhombohedral Sb.", "Our list of phases has no other structure of this formula, so none was compared."], "structure": {"cell": {"a": 7.03, "b": 10.153, "c": 3.375}, "sites": [["Ti", "4g", 0.1273, 0.1822, 0], ["Ti", "4h", 0.1739, 0.9348, 0.5], ["C", "2a", 0, 0, 0], ["Sb", "4h", 0.0646, 0.6519, 0.5]], "relaxed_in": "r²SCAN", "before_relaxation": {"source": "a calculated one from the Alexandria database", "space_group": "Pbam", "cell": {"a": 7.087, "b": 10.185, "c": 3.367}, "sites": [["Ti", "4g", 0.1281, 0.1823, 0], ["Ti", "4h", 0.1725, 0.9342, 0.5], ["C", "2a", 0, 0, 0], ["Sb", "4h", 0.0639, 0.6507, 0.5]]}}, "values": {"formation_energy_eV_per_atom": -0.665, "energy_above_hull_meV_per_atom": 53, "cohesive_energy_eV_per_atom": 5.16, "band_gap_eV": 0.0, "states_at_fermi_level_per_eV_per_atom": 0.68, "unenhanced_sommerfeld_coefficient_mJ_per_K2_per_mol_of_atoms": 1.61, "density_g_per_cm3": 6.16, "volume_Å3_per_atom": 17.21, "magnetic_order": "none", "formation_energy_with_spin_orbit_eV_per_atom": -0.665, "band_gap_with_spin_orbit_eV": 0.0, "states_at_fermi_level_with_spin_orbit_per_eV_per_atom": 0.68, "dimensions_of_bonding": 3, "is_polar": false, "nearest_neighbours_Å": {"Ti–C": 2.05, "Ti–Sb": 2.74}, "neighbours": {"Ti1": "1 C at 2.05 Å, 4 Sb (2 at 2.74 and 2 at 2.76 Å) and 8 Ti at 2.96 to 3.38 Å", "Ti2": "2 C at 2.19 Å (101° apart), 9 Ti at 2.78 to 3.38 Å and 3 Sb (1 at 2.87, 1 at 2.88 and 1 at 2.97 Å)", "C": "6 Ti (2 at 2.05 and 4 at 2.19 Å) [CTi₆ octahedron, angles 79 to 101°]", "Sb": "7 Ti at 2.74 to 2.97 Å and 1 Sb at 3.22 Å"}, "lowest_mixture_of_other_formulas": [{"formula": "Ti10CSb6", "space_group": "P-31m", "share_of_atoms": 0.694, "formation_energy_eV_per_atom": -0.65, "structure_is_by_analogy": true}, {"formula": "Ti6C5", "space_group": "C2/m", "share_of_atoms": 0.225, "formation_energy_eV_per_atom": -0.984, "structure_is_from": "Alexandria"}, {"formula": "TiSb", "space_group": "P6_3/mmc", "share_of_atoms": 0.082, "formation_energy_eV_per_atom": -0.567, "structure_is_from": "the Materials Project"}], "energy_above_that_mixture_meV_per_atom": 53}, "notes_on_the_results": {"notes": ["No lower state came from starting with parallel or opposed spins."]}, "run_times": {"relaxation_and_ground_state": ["The learned potential PET-MAD, first guess at the structure, which DFT may not use (14 atoms): 13 s on 4 vCPUs (Intel Xeon).", "r²SCAN single point, 2 runs (14 atoms): 15 s (144 k-points, light settings) and 18 s (48 k-points, spin-polarised) on 4 vCPUs (Intel Xeon).", "r²SCAN single point, 9 runs (14 atoms): from 13 s to 24 s (both of those: 144 k-points, spin-polarised, light settings) on 16 vCPUs (Intel Xeon), summing to 2.6 min.", "r²SCAN relaxation (14 atoms, 162 k-points, 7 steps): 23 s on 16 vCPUs (Intel Xeon).", "r²SCAN single point with band energies (14 atoms, 192 k-points, bands at 198 k-points): 25 s on 16 vCPUs (Intel Xeon).", "r²SCAN single point with density of states (14 atoms, 72 k-points, 576-point k-mesh for the density of states): 15 s on 16 vCPUs (Intel Xeon).", "r²SCAN+SOC single point with density of states (14 atoms, 72 k-points, 576-point k-mesh for the density of states): 56 s on 16 vCPUs (Intel Xeon).", "Together these used 77 vCPU-minutes."]}}